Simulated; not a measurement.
{"formula": "Sn6SiO8", "space_group": "F-43m", "property": "band gap", "method": {"name": "HSE06, without phonons or spin–orbit coupling, but for the values that name the coupling", "program": "dft", "known_error": "In our tests on 31 oxides and halides of Zn, Cd, Ga, In, Ge, Sn or Sb, HSE06's gap was nearly always narrower than the measured one, by 0.55 eV on average."}, "notes": ["The change that spin–orbit coupling makes to the gap is from HSE06 made self-consistent with it."], "caution": "The crystal's structure or ground state is in some doubt; see the notes after the results.", "values": {"band_gap_eV": 2.2, "gap_type": "indirect", "valence_top_at": "X", "conduction_bottom_at": "L", "least_direct_gap_eV": 2.57, "least_direct_gap_at": "L", "band_gap_with_spin_orbit_eV": 2.2, "least_direct_gap_with_spin_orbit_eV": 2.54}, "structure": {"cell": {"a": 10.359}, "sites": [["Sn", "24f", 0.241, 0, 0], ["Si", "4c", 0.25, 0.25, 0.25], ["O", "16e", 0.158, 0.158, 0.158], ["O", "16e", 0.8965, 0.8965, 0.8965]], "relaxed_in": "r²SCAN", "starting_structure": "a calculated one from the Open Quantum Materials Database"}, "ground_state": {"method": "r²SCAN", "program": "dft", "energy_above_hull_meV_per_atom": 54, "band_gap_eV": 1.76, "band_gap_with_spin_orbit_eV": 1.75, "magnetic_order": "none"}, "notes_on_the_results": {"notes": ["The remaining notes are on the crystal's structure and ground state.", "Another structure of this formula, a measured one (COD 9010609) in space group P6_3mc, lies 9 meV per atom below the crystal."]}, "run_times": {"this_property": ["HSE06 single point (15 atoms, 4×4×4 k-mesh): 38 s on 16 vCPUs (AMD EPYC).", "HSE06 single point with band energies (15 atoms, 16 k-points, bands at 1 k-point): 25 s on 16 vCPUs (AMD EPYC).", "HSE06+SOC single point with band energies (15 atoms, 16 k-points, bands at 1 k-point): 2.6 min on 16 vCPUs (AMD EPYC).", "Together these used 59 vCPU-minutes."]}}